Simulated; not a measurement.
{"formula": "Hf3CoBi", "space_group": "P2_1/m", "property": "plasma frequency and Fermi velocity", "method": {"name": "r²SCAN", "program": "The DFT code and BoltzTraP2 26.3.1", "known_error": "In our tests on 28 metals, its plasma frequencies missed the measured ones by 13% in the median and were mostly too high, most of all in the magnets Fe and FeSn, at 1.7 and 2.6 times the measured."}, "notes": ["BoltzTraP2 interpolated the bands from 777 irreducible k-points. The sums over the Fermi surface are at 300 K, without spin–orbit coupling. The plasma frequency is Drude's, unscreened. All electrons are taken to have one mean free path λ, which isn't calculated. Correlations that make electrons heavier are left out.", "The remaining notes are on the crystal's structure and ground state.", "r²SCAN puts the magnetic metals Cr, Fe and Co too low in energy beside many of their compounds, so one that has been made can seem unstable, most of all where that element is among its competing phases."], "values": {"plasma_frequency_eV": 2.54, "rms_fermi_velocity_1e5_m_per_s": 2.85, "resistivity_times_mean_free_path_1e-16_ohm_m2": 22.5, "lowest_plasma_frequency_eV": 1.83, "highest_plasma_frequency_eV": 3.17, "resistivity_times_mean_free_path_along_best_axis_1e-16_ohm_m2": 14.3, "resistivity_times_mean_free_path_along_worst_axis_1e-16_ohm_m2": 41.8}, "structure": {"cell": {"a": 7.636, "b": 3.925, "c": 7.652, "beta": 115.15}, "sites": [["Hf", "2e", 0.023, 0.25, 0.2131], ["Hf", "2e", 0.3261, 0.25, 0.9163], ["Hf", "2e", 0.6978, 0.25, 0.4084], ["Co", "2e", 0.0745, 0.25, 0.5872], ["Bi", "2e", 0.6669, 0.25, 0.7885]], "relaxed_in": "r²SCAN", "starting_structure": "a calculated one from the Alexandria database"}, "ground_state": {"method": "r²SCAN", "program": "dft", "energy_above_hull_meV_per_atom": 86, "magnetic_order": "none"}, "notes_on_the_results": {"notes": ["The plasma frequency is 3.17 eV along b, 2.44 at 10° from the normal to the ab plane and 1.83 at 10° from a, with a root mean square of 2.54. On their own k-mesh, these sums have 0.63 states per eV and atom at the Fermi level.", "The resistivity times λ is 14.3 × 10⁻¹⁶ Ω m² along b, 25.4 at 10° from the normal to the ab plane and 41.8 at 10° from a, with a harmonic mean of 22.5."]}, "run_times": {"this_property": ["r²SCAN single point with band energies, 5 runs (10 atoms, 200 k-points): from 33 s (bands at 110 k-points) to 59 s (bands at 777 k-points) on 16 vCPUs (Intel Xeon), summing to 3.3 min.", "BoltzTraP2, band interpolation and Boltzmann transport, 3 runs (10 atoms): from 3 s (6 bands, 110 irreducible k-points) to 4 s (7 bands, 777 irreducible k-points) on 4 vCPUs (AMD EPYC), summing to 10 s.", "Together these used 53 vCPU-minutes."]}}